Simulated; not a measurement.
{"formula": "MnPdAu", "space_group": "Cm", "property": "electric field gradients and quadrupole couplings", "method": {"name": "r²SCAN", "program": "our DFT code", "known_error": "These runs use our DFT code's usual PAW data, as the ground state did."}, "notes": ["The gradients are for atoms at rest. Vzz is the tensor's principal value of largest size. A coupling is the size of eQVzz/h, for the isotope's tabulated quadrupole moment Q (Stone, IAEA, INDC(NDS)-0833, 2021).", "Spin–orbit coupling is left out, which can move the gradients at and beside Au. In our tests it moved some heavy elements' by next to nothing, and Bi's in Bi₂Se₃ by over half.", "The gradients are those of the magnetic state, whose order, uneven filling of the orbitals or slight distortion can give a site a gradient or an asymmetry that the structure's symmetry forbids. Where it makes a site's atoms differ, the largest is given. An NQR line leaves out the hyperfine field of that order, which would split it.", "The remaining notes are on the crystal's structure and ground state.", "r²SCAN can give a metal moments that are too large, or that the real one lacks, and can choose the wrong order.", "r²SCAN's large moments on Mn made several metals' volumes over 5% too large in our tests."], "caution": "Some of these results are doubtful; see the notes after them.", "values": {"sites": {"Mn": {"Vzz_1e21_V_per_m2": -1.66, "asymmetry": 0.84, "isotope": "55Mn", "quadrupole_coupling_size_MHz": 13.2, "highest_NQR_line_MHz": 3.59}, "Pd": {"Vzz_1e21_V_per_m2": 2.26, "asymmetry": 0.64, "isotope": "105Pd", "quadrupole_coupling_size_MHz": 36.1, "highest_NQR_line_MHz": 10.1}, "Au": {"Vzz_1e21_V_per_m2": -7.07, "asymmetry": 0.78, "Vzz_axis": "along its bonds to Mn and Pd", "isotope": "197Au", "quadrupole_coupling_size_MHz": 93.5, "highest_NQR_line_MHz": 51.3}}}, "structure": {"cell": {"a": 9.162, "b": 3.708, "c": 2.917, "beta": 107.52}, "sites": [["Mn", "2a", 0, 0, 0], ["Pd", "2a", 0.3473, 0, 0.3452], ["Au", "2a", 0.6684, 0, 0.6693]], "relaxed_in": "r²SCAN", "starting_structure": "a calculated one from the Alexandria database"}, "ground_state": {"method": "r²SCAN", "program": "our DFT code", "energy_above_hull_meV_per_atom": 28, "magnetic_order": "antiferromagnetic"}, "notes_on_the_results": {"notes": ["By Löwdin's projections in our DFT code, Au's d orbitals hold 9.72 electrons, and dxy + dx²−y² − (dxz + dyz)/2 − dz² is +0.01, with z along the axis of Vzz. These counts move charge from anions to cations, so they compare only between sites with like neighbours, and to about 0.03 electron. A positive imbalance makes Vzz more positive, but uneven p orbitals, which aren't counted, often outweigh it.", "The gradient at Pd is what is left of large parts that cancel. In our repeats of gradients over 0.3 × 10²¹ V/m² that passed our other checks, our DFT code's and VASP's sizes differed by over a quarter at 3 of 36 sites of Pd.", "The gradient at Au is less sure than the known error says. Those of linear gold(I) were 11 to 38% too small, and those of square-planar gold(III) up to 1.9 mm/s off, most of all where the measured one is near zero.", "At Mn and Pd, a coarser mesh of k-points may change the gradient by up to a quarter, or by 0.04 × 10²¹ V/m² where it is small.", "Where the asymmetry is near 1, Vzz's sign and axis say little.", "The remaining notes are on the crystal's structure and ground state.", "The crystal's relaxation began in space group I4mm with 3 atoms in the primitive cell, and didn't keep that symmetry.", "The pattern of the opposed spins is in doubt, since the order that was lowest in rougher runs seems to lack a change of structure by which the ground state gained.", "Against the structure on which the magnetic orders were first compared, the lowest one's relaxation strains the crystal by up to 13.5%."]}, "run_times": {"this_property": ["Our DFT code, r²SCAN single point with electric field gradients (6 atoms, 4,200 k-points, spin-polarised): 1.8 min on 16 vCPUs (Intel Xeon).", "Our DFT code, r²SCAN single point with electric field gradients on a coarser k-mesh as a check (6 atoms, 1,944 k-points, spin-polarised): 83 s on 16 vCPUs (Intel Xeon).", "Our DFT code, r²SCAN single point (6 atoms, 972 k-points, spin-polarised): 70 s on 16 vCPUs (AMD EPYC).", "Together these used 70 vCPU-minutes."]}}